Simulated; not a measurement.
{"material": "amorphous Nb₀.₈P₀.₂O₂.₅ on 4H-SiC", "family": "amorphous insulators on GaN and silicon carbide", "design": {"channel": "4H-SiC", "host": "Nb", "guest": "P", "share": 0.2, "nitrogen": 0}, "what": "one periodic stack of amorphous Nb₀.₈P₀.₂O₂.₅ and 4H-SiC(0001), with two interfaces", "formula": "Nb21C120H24O77P5Si120", "method": "Quenched from the melt with the learned potential PET-MAD, and partly relaxed in r²SCAN with the channel's inner planes held. The barriers use this stack's line-up, HSE06 edges for the channel, and dielectric-dependent PBE0 edges for the vibrating glass. The channel is two mirrored halves, whose backs are capped with hydrogen and face each other across a gap.", "check_against_measurements": {"summary": "Barriers for holes were compared with 18 photoemission values from three groups, mostly of simple oxides on GaN. A change of insulator within one group's values was 0.63 eV off, against 1.03 eV for predicting no change, but among the metal oxides alone it was hardly better than predicting no change. Barriers for electrons failed the same check (1.6 eV off, no better than no change), and oxynitrides, the interface's own dipole and the other properties are unchecked.", "properties": {"barrier for holes": {"bar": "missed, with an error in a change of 0.63 eV, where 0.5 was allowed and predicting no change gives 1.03", "least_change_taken_as_resolved": "0.65 eV"}}, "failed": {"barrier for electrons": "an error in a change of 1.63 eV, against a bar of 0.50 and 1.60 for predicting no change"}}, "known_limit": "Against 12 measured cases on GaN and SiC, ten of this method's conduction edges were within about 0.8 eV, as often high as low. MgO's was about 3 eV too low, and that of an oxide of Al and Ti 1.5 eV too high. So a change in the barrier for electrons between insulators was no better than predicting none.", "caveats": ["By our own rule, a cell is partly crystallised if its cations' strongest Bragg peak is over half a perfect crystal's. Glassy ones have 0.15 to 0.4 of it, and some lie between.", "The hybrid's gaps of these glasses can miss those of real films by about 2 eV either way. Silica's is 9.9 eV against a measured 8.9 (Afanas'ev and Stesmans, 2000), and MgO's barriers on GaN are 2.3 eV for holes and 0.1 for electrons, against a measured 1.2 and 2.8 (Supardan and colleagues, 2019)."], "quench_ps": 13.8, "partly_crystallised": false, "strongest_bragg_peak_of_the_cations": 0.292, "barriers_ev": {"electrons": 0.134, "holes": 2.094}, "r2scan_gap_at_one_k_point_ev": 2.127, "largest_force_left_ev_angstrom": 0.104, "structure_from_learned_potential": {"lattice_angstrom": [[9.228, 5.328, 0.0], [-9.228, 5.328, 0.0], [0.0, 0.0, 47.902]], "sites_fractional": [["Si", 0.0061, 0.5007, 0.5708], ["Si", 0.1585, 0.8258, 0.574], ["Si", 0.9976, 0.9982, 0.5727], ["Si", 0.1722, 0.3349, 0.5728], ["Si", 0.3336, 0.6677, 0.5723], ["Si", 0.334, 0.1692, 0.5727], ["Si", 0.4999, 0.5011, 0.5713], ["Si", 0.6692, 0.8344, 0.573], ["Si", 0.5061, 0.01, 0.5752], ["Si", 0.6646, 0.3362, 0.569], ["Si", 0.8326, 0.6683, 0.5716], ["Si", 0.8327, 0.1726, 0.5723], ["C", 0.1692, 0.6687, 0.5583], ["C", 0.3319, 0.9985, 0.5621], ["C", 0.1661, 0.1658, 0.5599], ["C", 0.3345, 0.5021, 0.5586], ["C", 0.5021, 0.8382, 0.5615], ["C", 0.497, 0.3342, 0.5577], ["C", 0.6661, 0.6673, 0.5588], ["C", 0.8333, 0.0036, 0.5598], ["C", 0.6669, 0.169, 0.558], ["C", 0.8372, 0.5029, 0.559], ["C", 0.9991, 0.834, 0.5587], ["C", 0.0038, 0.3327, 0.5592], ["Si", 0.1673, 0.6674, 0.5194], ["Si", 0.333, 0.9993, 0.5209], ["Si", 0.1664, 0.1664, 0.52], ["Si", 0.3333, 0.5003, 0.5195], ["Si", 0.5004, 0.8347, 0.5206], ["Si", 0.4988, 0.3332, 0.519], ["Si", 0.6665, 0.6669, 0.5195], ["Si", 0.8332, 0.0007, 0.52], ["Si", 0.6663, 0.1662, 0.5193], ["Si", 0.8345, 0.501, 0.5194], ["Si", 0.0001, 0.8336, 0.5197], ["Si", 0.0008, 0.3329, 0.5196], ["C", 0.1667, 0.5, 0.5065], ["C", 0.3333, 0.8333, 0.5065], ["C", 0.1667, 1.0, 0.5065], ["C", 0.3333, 0.3333, 0.5065], ["C", 0.5, 0.6667, 0.5065], ["C", 0.5, 0.1667, 0.5065], ["C", 0.6667, 0.5, 0.5065], ["C", 0.8333, 0.8333, 0.5065], ["C", 0.6667, 1.0, 0.5065], ["C", 0.8333, 0.3333, 0.5065], ["C", 0.0, 0.6667, 0.5065], ["C", 0.0, 0.1667, 0.5065], ["Si", 0.1667, 0.5, 0.467], ["Si", 0.3333, 0.8333, 0.467], ["Si", 0.1667, 1.0, 0.467], ["Si", 0.3333, 0.3333, 0.467], ["Si", 0.5, 0.6667, 0.467], ["Si", 0.5, 0.1667, 0.467], ["Si", 0.6667, 0.5, 0.467], ["Si", 0.8333, 0.8333, 0.467], ["Si", 0.6667, 1.0, 0.467], ["Si", 0.8333, 0.3333, 0.467], ["Si", 0.0, 0.6667, 0.467], ["Si", 0.0, 0.1667, 0.467], ["C", 0.1667, 0.6667, 0.4538], ["C", 0.3333, 0.0, 0.4538], ["C", 0.1667, 0.1667, 0.4538], ["C", 0.3333, 0.5, 0.4538], ["C", 0.5, 0.8333, 0.4538], ["C", 0.5, 0.3333, 0.4538], ["C", 0.6667, 0.6667, 0.4538], ["C", 0.8333, 0.0, 0.4538], ["C", 0.6667, 0.1667, 0.4538], ["C", 0.8333, 0.5, 0.4538], ["C", 0.0, 0.8333, 0.4538], ["C", 0.0, 0.3333, 0.4538], ["Si", 0.1667, 0.6667, 0.4144], ["Si", 0.3333, 0.0, 0.4144], ["Si", 0.1667, 0.1667, 0.4144], ["Si", 0.3333, 0.5, 0.4144], ["Si", 0.5, 0.8333, 0.4144], ["Si", 0.5, 0.3333, 0.4144], ["Si", 0.6667, 0.6667, 0.4144], ["Si", 0.8333, 0.0, 0.4144], ["Si", 0.6667, 0.1667, 0.4144], ["Si", 0.8333, 0.5, 0.4144], ["Si", 0.0, 0.8333, 0.4144], ["Si", 0.0, 0.3333, 0.4144], ["C", 1.0, 0.5, 0.4014], ["C", 0.1667, 0.8333, 0.4014], ["C", 0.0, 0.0, 0.4014], ["C", 0.1667, 0.3333, 0.4014], ["C", 0.3333, 0.6667, 0.4014], ["C", 0.3333, 0.1667, 0.4014], ["C", 0.5, 0.5, 0.4014], ["C", 0.6667, 0.8333, 0.4014], ["C", 0.5, 1.0, 0.4014], ["C", 0.6667, 0.3333, 0.4014], ["C", 0.8333, 0.6667, 0.4014], ["C", 0.8333, 0.1667, 0.4014], ["Si", 1.0, 0.5, 0.3618], ["Si", 0.1667, 0.8333, 0.3618], ["Si", 0.0, 0.0, 0.3618], ["Si", 0.1667, 0.3333, 0.3618], ["Si", 0.3333, 0.6667, 0.3618], ["Si", 0.3333, 0.1667, 0.3618], ["Si", 0.5, 0.5, 0.3618], ["Si", 0.6667, 0.8333, 0.3618], ["Si", 0.5, 1.0, 0.3618], ["Si", 0.6667, 0.3333, 0.3618], ["Si", 0.8333, 0.6667, 0.3618], ["Si", 0.8333, 0.1667, 0.3618], ["C", 0.1667, 0.6667, 0.3487], ["C", 0.3333, 0.0, 0.3487], ["C", 0.1667, 0.1667, 0.3487], ["C", 0.3333, 0.5, 0.3487], ["C", 0.5, 0.8333, 0.3487], ["C", 0.5, 0.3333, 0.3487], ["C", 0.6667, 0.6667, 0.3487], ["C", 0.8333, 0.0, 0.3487], ["C", 0.6667, 0.1667, 0.3487], ["C", 0.8333, 0.5, 0.3487], ["C", 0.0, 0.8333, 0.3487], ["C", 0.0, 0.3333, 0.3487], ["H", 0.1667, 0.6667, 0.3263], ["H", 0.3333, 0.0, 0.3263], ["H", 0.1667, 0.1667, 0.3263], ["H", 0.3333, 0.5, 0.3263], ["H", 0.5, 0.8333, 0.3263], ["H", 0.5, 0.3333, 0.3263], ["H", 0.6667, 0.6667, 0.3263], ["H", 0.8333, 0.0, 0.3263], ["H", 0.6667, 0.1667, 0.3263], ["H", 0.8333, 0.5, 0.3263], ["H", 0.0, 0.8333, 0.3263], ["H", 0.0, 0.3333, 0.3263], ["Si", 0.0012, 0.501, 0.0015], ["Si", 0.1679, 0.833, 0.9993], ["Si", 0.002, 0.0022, 0.0016], ["Si", 0.1676, 0.3307, 0.0007], ["Si", 0.3326, 0.6709, 0.9989], ["Si", 0.3318, 0.1666, 0.0016], ["Si", 0.5036, 0.5049, 0.9997], ["Si", 0.6668, 0.8377, 0.9991], ["Si", 0.5027, 0.0024, 0.9994], ["Si", 0.6694, 0.3365, 0.9999], ["Si", 0.8316, 0.6666, 0.9993], ["Si", 0.833, 0.1684, 0.0004], ["C", 0.167, 0.668, 0.0135], ["C", 0.3346, 0.001, 0.0127], ["C", 0.1673, 0.1673, 0.015], ["C", 0.3334, 0.5015, 0.0116], ["C", 0.5003, 0.8349, 0.013], ["C", 0.5006, 0.3349, 0.0126], ["C", 0.6679, 0.6712, 0.013], ["C", 0.8346, 0.002, 0.0129], ["C", 0.6674, 0.1693, 0.0133], ["C", 0.8341, 0.5021, 0.0137], ["C", 0.0003, 0.8337, 0.0122], ["C", 0.002, 0.3328, 0.0133], ["Si", 0.167, 0.6672, 0.0526], ["Si", 0.3337, 0.9999, 0.0524], ["Si", 0.1667, 0.1668, 0.0535], ["Si", 0.3334, 0.5006, 0.052], ["Si", 0.4999, 0.8334, 0.0522], ["Si", 0.5004, 0.3336, 0.0524], ["Si", 0.6668, 0.6677, 0.0523], ["Si", 0.8331, 0.0001, 0.0525], ["Si", 0.6666, 0.1671, 0.0525], ["Si", 0.8333, 0.5005, 0.0527], ["Si", 0.9999, 0.8329, 0.0522], ["Si", 0.0004, 0.333, 0.0527], ["C", 0.1667, 0.5, 0.0656], ["C", 0.3333, 0.8333, 0.0656], ["C", 0.1667, 1.0, 0.0656], ["C", 0.3333, 0.3333, 0.0656], ["C", 0.5, 0.6667, 0.0656], ["C", 0.5, 0.1667, 0.0656], ["C", 0.6667, 0.5, 0.0656], ["C", 0.8333, 0.8333, 0.0656], ["C", 0.6667, 1.0, 0.0656], ["C", 0.8333, 0.3333, 0.0656], ["C", 0.0, 0.6667, 0.0656], ["C", 0.0, 0.1667, 0.0656], ["Si", 0.1667, 0.5, 0.1051], ["Si", 0.3333, 0.8333, 0.1051], ["Si", 0.1667, 1.0, 0.1051], ["Si", 0.3333, 0.3333, 0.1051], ["Si", 0.5, 0.6667, 0.1051], ["Si", 0.5, 0.1667, 0.1051], ["Si", 0.6667, 0.5, 0.1051], ["Si", 0.8333, 0.8333, 0.1051], ["Si", 0.6667, 1.0, 0.1051], ["Si", 0.8333, 0.3333, 0.1051], ["Si", 0.0, 0.6667, 0.1051], ["Si", 0.0, 0.1667, 0.1051], ["C", 0.1667, 0.6667, 0.1183], ["C", 0.3333, 0.0, 0.1183], ["C", 0.1667, 0.1667, 0.1183], ["C", 0.3333, 0.5, 0.1183], ["C", 0.5, 0.8333, 0.1183], ["C", 0.5, 0.3333, 0.1183], ["C", 0.6667, 0.6667, 0.1183], ["C", 0.8333, 0.0, 0.1183], ["C", 0.6667, 0.1667, 0.1183], ["C", 0.8333, 0.5, 0.1183], ["C", 0.0, 0.8333, 0.1183], ["C", 0.0, 0.3333, 0.1183], ["Si", 0.1667, 0.6667, 0.1577], ["Si", 0.3333, 0.0, 0.1577], ["Si", 0.1667, 0.1667, 0.1577], ["Si", 0.3333, 0.5, 0.1577], ["Si", 0.5, 0.8333, 0.1577], ["Si", 0.5, 0.3333, 0.1577], ["Si", 0.6667, 0.6667, 0.1577], ["Si", 0.8333, 0.0, 0.1577], ["Si", 0.6667, 0.1667, 0.1577], ["Si", 0.8333, 0.5, 0.1577], ["Si", 0.0, 0.8333, 0.1577], ["Si", 0.0, 0.3333, 0.1577], ["C", 1.0, 0.5, 0.1707], ["C", 0.1667, 0.8333, 0.1707], ["C", 0.0, 0.0, 0.1707], ["C", 0.1667, 0.3333, 0.1707], ["C", 0.3333, 0.6667, 0.1707], ["C", 0.3333, 0.1667, 0.1707], ["C", 0.5, 0.5, 0.1707], ["C", 0.6667, 0.8333, 0.1707], ["C", 0.5, 1.0, 0.1707], ["C", 0.6667, 0.3333, 0.1707], ["C", 0.8333, 0.6667, 0.1707], ["C", 0.8333, 0.1667, 0.1707], ["Si", 1.0, 0.5, 0.2103], ["Si", 0.1667, 0.8333, 0.2103], ["Si", 0.0, 0.0, 0.2103], ["Si", 0.1667, 0.3333, 0.2103], ["Si", 0.3333, 0.6667, 0.2103], ["Si", 0.3333, 0.1667, 0.2103], ["Si", 0.5, 0.5, 0.2103], ["Si", 0.6667, 0.8333, 0.2103], ["Si", 0.5, 1.0, 0.2103], ["Si", 0.6667, 0.3333, 0.2103], ["Si", 0.8333, 0.6667, 0.2103], ["Si", 0.8333, 0.1667, 0.2103], ["C", 0.1667, 0.6667, 0.2234], ["C", 0.3333, 0.0, 0.2234], ["C", 0.1667, 0.1667, 0.2234], ["C", 0.3333, 0.5, 0.2234], ["C", 0.5, 0.8333, 0.2234], ["C", 0.5, 0.3333, 0.2234], ["C", 0.6667, 0.6667, 0.2234], ["C", 0.8333, 0.0, 0.2234], ["C", 0.6667, 0.1667, 0.2234], ["C", 0.8333, 0.5, 0.2234], ["C", 0.0, 0.8333, 0.2234], ["C", 0.0, 0.3333, 0.2234], ["H", 0.1667, 0.6667, 0.2458], ["H", 0.3333, 0.0, 0.2458], ["H", 0.1667, 0.1667, 0.2458], ["H", 0.3333, 0.5, 0.2458], ["H", 0.5, 0.8333, 0.2458], ["H", 0.5, 0.3333, 0.2458], ["H", 0.6667, 0.6667, 0.2458], ["H", 0.8333, 0.0, 0.2458], ["H", 0.6667, 0.1667, 0.2458], ["H", 0.8333, 0.5, 0.2458], ["H", 0.0, 0.8333, 0.2458], ["H", 0.0, 0.3333, 0.2458], ["Nb", 0.2067, 0.0357, 0.891], ["O", 0.9808, 0.979, 0.6066], ["O", 0.1267, 0.5941, 0.7979], ["O", 0.121, 0.7871, 0.607], ["O", 0.7717, 0.1051, 0.8513], ["Nb", 0.8346, 0.8453, 0.6328], ["O", 0.7049, 0.1776, 0.9202], ["O", 0.1743, 0.8295, 0.9657], ["O", 0.3742, 0.5893, 0.7763], ["O", 0.9321, 0.6596, 0.8572], ["O", 0.6853, 0.5842, 0.9041], ["O", 0.645, 0.684, 0.7749], ["O", 0.5215, 0.4747, 0.6641], ["O", 0.1514, 0.6567, 0.9158], ["Nb", 0.1561, 0.4629, 0.7843], ["O", 0.1614, 0.1439, 0.9231], ["O", 0.229, 0.2207, 0.6604], ["O", 0.8318, 0.4405, 0.639], ["O", 0.6267, 0.4274, 0.8604], ["O", 0.7851, 0.002, 0.909], ["O", 0.0057, 0.9178, 0.8809], ["Nb", 0.691, 0.2288, 0.6287], ["O", 0.6498, 0.3367, 0.6025], ["O", 0.3242, 0.6822, 0.9654], ["O", 0.4461, 0.6452, 0.6943], ["O", 0.1659, 0.2972, 0.9656], ["Nb", 0.3805, 0.4466, 0.6983], ["P", 0.7343, 0.1569, 0.6976], ["Nb", 0.9708, 0.6317, 0.6329], ["O", 0.9233, 0.8005, 0.8071], ["Nb", 0.9485, 0.1392, 0.8322], ["O", 0.4905, 0.4886, 0.6057], ["O", 0.5111, 0.0028, 0.9656], ["O", 0.3142, 0.4834, 0.6535], ["O", 0.9681, 0.869, 0.7526], ["Nb", 0.0308, 0.2077, 0.7425], ["O", 0.8047, 0.8227, 0.7134], ["Nb", 0.6611, 0.5024, 0.9407], ["O", 0.9868, 0.321, 0.9169], ["Nb", 0.0461, 0.1908, 0.6736], ["O", 0.8243, 0.4779, 0.921], ["O", 0.5376, 0.0515, 0.609], ["Nb", 0.6349, 0.8078, 0.6977], ["O", 0.0396, 0.0596, 0.7143], ["Nb", 0.4744, 0.409, 0.8865], ["O", 0.3013, 0.161, 0.9669], ["Nb", 0.0299, 0.8604, 0.8441], ["P", 0.5053, 0.6409, 0.7567], ["O", 0.4617, 0.3177, 0.7019], ["O", 0.8125, 0.6504, 0.9656], ["O", 0.0272, 0.5019, 0.6046], ["O", 0.1955, 0.3471, 0.6073], ["Nb", 0.8326, 0.8611, 0.7817], ["Nb", 0.8025, 0.5041, 0.879], ["O", 0.3281, 0.2147, 0.8751], ["P", 0.1651, 0.1585, 0.9541], ["O", 0.6802, 0.7893, 0.6613], ["O", 0.1834, 0.339, 0.7068], ["Nb", 0.8476, 0.1748, 0.8873], ["P", 0.5818, 0.3765, 0.6782], ["O", 0.8823, 0.0492, 0.7603], ["O", 0.0193, 0.2019, 0.8703], ["O", 0.6817, 0.3508, 0.9656], ["O", 0.6759, 0.218, 0.7173], ["O", 0.9197, 0.7516, 0.6531], ["O", 0.4786, 0.8567, 0.9194], ["O", 0.895, 0.1926, 0.7029], ["O", 0.7254, 0.1779, 0.6655], ["O", 0.2854, 0.9623, 0.9145], ["O", 0.9942, 0.4812, 0.9678], ["O", 0.6713, 0.8612, 0.9652], ["O", 0.5303, 0.2653, 0.653], ["O", 0.8306, 0.6734, 0.6059], ["O", 0.6415, 0.9838, 0.6983], ["O", 0.3208, 0.6508, 0.6065], ["O", 0.0267, 0.0264, 0.9668], ["O", 0.0486, 0.3117, 0.8125], ["O", 0.2176, 0.9335, 0.8553], ["Nb", 0.1846, 0.513, 0.6326], ["O", 0.731, 0.4589, 0.6875], ["O", 0.523, 0.512, 0.966], ["P", 0.9751, 0.8906, 0.72], ["O", 0.8415, 0.3583, 0.8743], ["O", 0.8222, 0.1964, 0.6065], ["O", 0.1765, 0.2625, 0.7657], ["Nb", 0.6456, 0.981, 0.9372], ["Nb", 0.8707, 0.3457, 0.9404], ["O", 0.0341, 0.3242, 0.6526], ["O", 0.5474, 0.7769, 0.7399], ["O", 0.3399, 0.1937, 0.6069], ["Nb", 0.3751, 0.3433, 0.6325], ["O", 0.0288, 0.3858, 0.7539], ["O", 0.9212, 0.0195, 0.6569], ["O", 0.1268, 0.6252, 0.6529], ["O", 0.4002, 0.5181, 0.8837], ["O", 0.4673, 0.5114, 0.7367], ["Nb", 0.2806, 0.7893, 0.9362], ["O", 0.0474, 0.8273, 0.7049], ["O", 0.8084, 0.9692, 0.8097], ["O", 0.061, 0.0486, 0.8319], ["O", 0.6878, 0.8296, 0.6068], ["O", 0.4895, 0.347, 0.9236], ["O", 0.8249, 0.1718, 0.9663]]}, "structure_after_r2scan": {"lattice_angstrom": [[9.228, 5.328, 0.0], [-9.228, 5.328, 0.0], [0.0, 0.0, 47.902]], "sites_fractional": [["Si", 0.0046, 0.4996, 0.5703], ["Si", 0.1571, 0.8236, 0.5742], ["Si", 0.9975, 0.9966, 0.572], ["Si", 0.1699, 0.3339, 0.5717], ["Si", 0.3329, 0.6676, 0.5714], ["Si", 0.3328, 0.1685, 0.5731], ["Si", 0.501, 0.5007, 0.5705], ["Si", 0.6694, 0.8337, 0.5726], ["Si", 0.5067, 0.0076, 0.5749], ["Si", 0.6643, 0.333, 0.5701], ["Si", 0.8323, 0.6668, 0.5714], ["Si", 0.834, 0.1707, 0.5719], ["C", 0.1681, 0.6677, 0.558], ["C", 0.3316, 0.9978, 0.5627], ["C", 0.1656, 0.165, 0.5597], ["C", 0.3345, 0.5013, 0.5584], ["C", 0.5022, 0.8368, 0.561], ["C", 0.4978, 0.3327, 0.5581], ["C", 0.6666, 0.6669, 0.5586], ["C", 0.8334, 0.0023, 0.5594], ["C", 0.6673, 0.1678, 0.5581], ["C", 0.8351, 0.5006, 0.5592], ["C", 0.9989, 0.8325, 0.5585], ["C", 0.0028, 0.3324, 0.5586], ["Si", 0.167, 0.6673, 0.5193], ["Si", 0.3329, 0.9992, 0.521], ["Si", 0.1663, 0.1661, 0.5198], ["Si", 0.3333, 0.5001, 0.5193], ["Si", 0.5006, 0.8346, 0.5204], ["Si", 0.499, 0.3327, 0.5192], ["Si", 0.6667, 0.6669, 0.5194], ["Si", 0.8332, 0.0004, 0.5198], ["Si", 0.6664, 0.1661, 0.5193], ["Si", 0.8339, 0.5004, 0.5195], ["Si", 0.0, 0.8331, 0.5196], ["Si", 0.0006, 0.3328, 0.5193], ["C", 0.1667, 0.5, 0.5065], ["C", 0.3333, 0.8333, 0.5065], ["C", 0.1667, 1.0, 0.5065], ["C", 0.3333, 0.3333, 0.5065], ["C", 0.5, 0.6667, 0.5065], ["C", 0.5, 0.1667, 0.5065], ["C", 0.6667, 0.5, 0.5065], ["C", 0.8333, 0.8333, 0.5065], ["C", 0.6667, 1.0, 0.5065], ["C", 0.8333, 0.3333, 0.5065], ["C", 0.0, 0.6667, 0.5065], ["C", 0.0, 0.1667, 0.5065], ["Si", 0.1667, 0.5, 0.467], ["Si", 0.3333, 0.8333, 0.467], ["Si", 0.1667, 1.0, 0.467], ["Si", 0.3333, 0.3333, 0.467], ["Si", 0.5, 0.6667, 0.467], ["Si", 0.5, 0.1667, 0.467], ["Si", 0.6667, 0.5, 0.467], ["Si", 0.8333, 0.8333, 0.467], ["Si", 0.6667, 1.0, 0.467], ["Si", 0.8333, 0.3333, 0.467], ["Si", 0.0, 0.6667, 0.467], ["Si", 0.0, 0.1667, 0.467], ["C", 0.1667, 0.6667, 0.4538], ["C", 0.3333, 0.0, 0.4538], ["C", 0.1667, 0.1667, 0.4538], ["C", 0.3333, 0.5, 0.4538], ["C", 0.5, 0.8333, 0.4538], ["C", 0.5, 0.3333, 0.4538], ["C", 0.6667, 0.6667, 0.4538], ["C", 0.8333, 0.0, 0.4538], ["C", 0.6667, 0.1667, 0.4538], ["C", 0.8333, 0.5, 0.4538], ["C", 0.0, 0.8333, 0.4538], ["C", 0.0, 0.3333, 0.4538], ["Si", 0.1667, 0.6667, 0.4144], ["Si", 0.3333, 0.0, 0.4144], ["Si", 0.1667, 0.1667, 0.4144], ["Si", 0.3333, 0.5, 0.4144], ["Si", 0.5, 0.8333, 0.4144], ["Si", 0.5, 0.3333, 0.4144], ["Si", 0.6667, 0.6667, 0.4144], ["Si", 0.8333, 0.0, 0.4144], ["Si", 0.6667, 0.1667, 0.4144], ["Si", 0.8333, 0.5, 0.4144], ["Si", 0.0, 0.8333, 0.4144], ["Si", 0.0, 0.3333, 0.4144], ["C", 1.0, 0.5, 0.4014], ["C", 0.1667, 0.8333, 0.4014], ["C", 0.0, 0.0, 0.4014], ["C", 0.1667, 0.3333, 0.4014], ["C", 0.3333, 0.6667, 0.4014], ["C", 0.3333, 0.1667, 0.4014], ["C", 0.5, 0.5, 0.4014], ["C", 0.6667, 0.8333, 0.4014], ["C", 0.5, 1.0, 0.4014], ["C", 0.6667, 0.3333, 0.4014], ["C", 0.8333, 0.6667, 0.4014], ["C", 0.8333, 0.1667, 0.4014], ["Si", 1.0, 0.5, 0.3618], ["Si", 0.1667, 0.8333, 0.3618], ["Si", 0.0, 0.0, 0.3618], ["Si", 0.1667, 0.3333, 0.3618], ["Si", 0.3333, 0.6667, 0.3618], ["Si", 0.3333, 0.1667, 0.3618], ["Si", 0.5, 0.5, 0.3618], ["Si", 0.6667, 0.8333, 0.3618], ["Si", 0.5, 1.0, 0.3618], ["Si", 0.6667, 0.3333, 0.3618], ["Si", 0.8333, 0.6667, 0.3618], ["Si", 0.8333, 0.1667, 0.3618], ["C", 0.1667, 0.6667, 0.3487], ["C", 0.3333, 0.0, 0.3487], ["C", 0.1667, 0.1667, 0.3487], ["C", 0.3333, 0.5, 0.3487], ["C", 0.5, 0.8333, 0.3487], ["C", 0.5, 0.3333, 0.3487], ["C", 0.6667, 0.6667, 0.3487], ["C", 0.8333, 0.0, 0.3487], ["C", 0.6667, 0.1667, 0.3487], ["C", 0.8333, 0.5, 0.3487], ["C", 0.0, 0.8333, 0.3487], ["C", 0.0, 0.3333, 0.3487], ["H", 0.1667, 0.6667, 0.3263], ["H", 0.3333, 0.0, 0.3263], ["H", 0.1667, 0.1667, 0.3263], ["H", 0.3333, 0.5, 0.3263], ["H", 0.5, 0.8333, 0.3263], ["H", 0.5, 0.3333, 0.3263], ["H", 0.6667, 0.6667, 0.3263], ["H", 0.8333, 0.0, 0.3263], ["H", 0.6667, 0.1667, 0.3263], ["H", 0.8333, 0.5, 0.3263], ["H", 0.0, 0.8333, 0.3263], ["H", 0.0, 0.3333, 0.3263], ["Si", 0.9994, 0.4983, 0.0012], ["Si", 0.1659, 0.8309, 0.9994], ["Si", 0.0002, 0.0001, 0.0017], ["Si", 0.1663, 0.329, 0.0006], ["Si", 0.3308, 0.668, 0.9991], ["Si", 0.3303, 0.1646, 0.0016], ["Si", 0.502, 0.5026, 0.9998], ["Si", 0.665, 0.8349, 0.9996], ["Si", 0.5005, 1.0, 0.9996], ["Si", 0.6676, 0.3341, 0.9999], ["Si", 0.8299, 0.6643, 0.9992], ["Si", 0.8313, 0.1658, 0.0005], ["C", 0.165, 0.6655, 0.0134], ["C", 0.333, 0.9993, 0.0126], ["C", 0.166, 0.1656, 0.0149], ["C", 0.3323, 0.4995, 0.0116], ["C", 0.4986, 0.8327, 0.013], ["C", 0.4991, 0.3328, 0.0125], ["C", 0.6666, 0.6691, 0.013], ["C", 0.8332, 1.0, 0.0129], ["C", 0.6659, 0.1672, 0.0132], ["C", 0.8331, 0.5002, 0.0134], ["C", 0.9985, 0.8317, 0.0121], ["C", 0.0007, 0.3309, 0.0131], ["Si", 0.1665, 0.6667, 0.0525], ["Si", 0.3335, 0.9996, 0.0523], ["Si", 0.1665, 0.1666, 0.0535], ["Si", 0.3331, 0.5001, 0.052], ["Si", 0.4996, 0.833, 0.0523], ["Si", 0.5, 0.3331, 0.0524], ["Si", 0.6666, 0.6674, 0.0523], ["Si", 0.833, 0.9998, 0.0526], ["Si", 0.6663, 0.1668, 0.0525], ["Si", 0.8332, 0.5002, 0.0525], ["Si", 0.9994, 0.8324, 0.0522], ["Si", 0.0002, 0.3326, 0.0526], ["C", 0.1667, 0.5, 0.0656], ["C", 0.3333, 0.8333, 0.0656], ["C", 0.1667, 1.0, 0.0656], ["C", 0.3333, 0.3333, 0.0656], ["C", 0.5, 0.6667, 0.0656], ["C", 0.5, 0.1667, 0.0656], ["C", 0.6667, 0.5, 0.0656], ["C", 0.8333, 0.8333, 0.0656], ["C", 0.6667, 1.0, 0.0656], ["C", 0.8333, 0.3333, 0.0656], ["C", 0.0, 0.6667, 0.0656], ["C", 0.0, 0.1667, 0.0656], ["Si", 0.1667, 0.5, 0.1051], ["Si", 0.3333, 0.8333, 0.1051], ["Si", 0.1667, 1.0, 0.1051], ["Si", 0.3333, 0.3333, 0.1051], ["Si", 0.5, 0.6667, 0.1051], ["Si", 0.5, 0.1667, 0.1051], ["Si", 0.6667, 0.5, 0.1051], ["Si", 0.8333, 0.8333, 0.1051], ["Si", 0.6667, 1.0, 0.1051], ["Si", 0.8333, 0.3333, 0.1051], ["Si", 0.0, 0.6667, 0.1051], ["Si", 0.0, 0.1667, 0.1051], ["C", 0.1667, 0.6667, 0.1183], ["C", 0.3333, 0.0, 0.1183], ["C", 0.1667, 0.1667, 0.1183], ["C", 0.3333, 0.5, 0.1183], ["C", 0.5, 0.8333, 0.1183], ["C", 0.5, 0.3333, 0.1183], ["C", 0.6667, 0.6667, 0.1183], ["C", 0.8333, 0.0, 0.1183], ["C", 0.6667, 0.1667, 0.1183], ["C", 0.8333, 0.5, 0.1183], ["C", 0.0, 0.8333, 0.1183], ["C", 0.0, 0.3333, 0.1183], ["Si", 0.1667, 0.6667, 0.1577], ["Si", 0.3333, 0.0, 0.1577], ["Si", 0.1667, 0.1667, 0.1577], ["Si", 0.3333, 0.5, 0.1577], ["Si", 0.5, 0.8333, 0.1577], ["Si", 0.5, 0.3333, 0.1577], ["Si", 0.6667, 0.6667, 0.1577], ["Si", 0.8333, 0.0, 0.1577], ["Si", 0.6667, 0.1667, 0.1577], ["Si", 0.8333, 0.5, 0.1577], ["Si", 0.0, 0.8333, 0.1577], ["Si", 0.0, 0.3333, 0.1577], ["C", 1.0, 0.5, 0.1707], ["C", 0.1667, 0.8333, 0.1707], ["C", 0.0, 0.0, 0.1707], ["C", 0.1667, 0.3333, 0.1707], ["C", 0.3333, 0.6667, 0.1707], ["C", 0.3333, 0.1667, 0.1707], ["C", 0.5, 0.5, 0.1707], ["C", 0.6667, 0.8333, 0.1707], ["C", 0.5, 1.0, 0.1707], ["C", 0.6667, 0.3333, 0.1707], ["C", 0.8333, 0.6667, 0.1707], ["C", 0.8333, 0.1667, 0.1707], ["Si", 1.0, 0.5, 0.2103], ["Si", 0.1667, 0.8333, 0.2103], ["Si", 0.0, 0.0, 0.2103], ["Si", 0.1667, 0.3333, 0.2103], ["Si", 0.3333, 0.6667, 0.2103], ["Si", 0.3333, 0.1667, 0.2103], ["Si", 0.5, 0.5, 0.2103], ["Si", 0.6667, 0.8333, 0.2103], ["Si", 0.5, 1.0, 0.2103], ["Si", 0.6667, 0.3333, 0.2103], ["Si", 0.8333, 0.6667, 0.2103], ["Si", 0.8333, 0.1667, 0.2103], ["C", 0.1667, 0.6667, 0.2234], ["C", 0.3333, 0.0, 0.2234], ["C", 0.1667, 0.1667, 0.2234], ["C", 0.3333, 0.5, 0.2234], ["C", 0.5, 0.8333, 0.2234], ["C", 0.5, 0.3333, 0.2234], ["C", 0.6667, 0.6667, 0.2234], ["C", 0.8333, 0.0, 0.2234], ["C", 0.6667, 0.1667, 0.2234], ["C", 0.8333, 0.5, 0.2234], ["C", 0.0, 0.8333, 0.2234], ["C", 0.0, 0.3333, 0.2234], ["H", 0.1667, 0.6667, 0.2458], ["H", 0.3333, 0.0, 0.2458], ["H", 0.1667, 0.1667, 0.2458], ["H", 0.3333, 0.5, 0.2458], ["H", 0.5, 0.8333, 0.2458], ["H", 0.5, 0.3333, 0.2458], ["H", 0.6667, 0.6667, 0.2458], ["H", 0.8333, 0.0, 0.2458], ["H", 0.6667, 0.1667, 0.2458], ["H", 0.8333, 0.5, 0.2458], ["H", 0.0, 0.8333, 0.2458], ["H", 0.0, 0.3333, 0.2458], ["Nb", 0.2059, 0.0318, 0.8918], ["O", 0.9828, 0.9755, 0.606], ["O", 0.1005, 0.5607, 0.7939], ["O", 0.1154, 0.7816, 0.607], ["O", 0.75, 0.081, 0.8522], ["Nb", 0.8368, 0.8421, 0.6316], ["O", 0.6983, 0.1677, 0.9202], ["O", 0.1697, 0.825, 0.9657], ["O", 0.3514, 0.5534, 0.7749], ["O", 0.9345, 0.6487, 0.8592], ["O", 0.682, 0.5758, 0.9041], ["O", 0.619, 0.6375, 0.7783], ["O", 0.5042, 0.4124, 0.6628], ["O", 0.1478, 0.652, 0.9164], ["Nb", 0.1341, 0.4278, 0.7835], ["O", 0.1588, 0.141, 0.9232], ["O", 0.2358, 0.2359, 0.6651], ["O", 0.8337, 0.4314, 0.6405], ["O", 0.6225, 0.4242, 0.8597], ["O", 0.7757, 0.9888, 0.9095], ["O", 0.0024, 0.9114, 0.8816], ["Nb", 0.6949, 0.2137, 0.6294], ["O", 0.6507, 0.3247, 0.6038], ["O", 0.32, 0.6751, 0.9655], ["O", 0.4454, 0.578, 0.6942], ["O", 0.1641, 0.295, 0.9654], ["Nb", 0.3681, 0.3827, 0.7018], ["P", 0.7304, 0.1122, 0.695], ["Nb", 0.9655, 0.6254, 0.6334], ["O", 0.9132, 0.7707, 0.8097], ["Nb", 0.9244, 0.1082, 0.832], ["O", 0.4944, 0.4912, 0.605], ["O", 0.5075, 0.9987, 0.9656], ["O", 0.3296, 0.5005, 0.6477], ["O", 0.9267, 0.8033, 0.7541], ["Nb", 0.0203, 0.1606, 0.7451], ["O", 0.7989, 0.7825, 0.7107], ["Nb", 0.6571, 0.4958, 0.9413], ["O", 0.979, 0.3119, 0.9158], ["Nb", 0.0409, 0.1865, 0.6744], ["O", 0.8167, 0.4649, 0.9206], ["O", 0.5426, 0.0436, 0.6088], ["Nb", 0.6269, 0.7605, 0.6968], ["O", 0.0316, 0.0115, 0.7192], ["Nb", 0.473, 0.4053, 0.8867], ["O", 0.299, 0.158, 0.9668], ["Nb", 0.027, 0.8487, 0.846], ["P", 0.4881, 0.5931, 0.7578], ["O", 0.4591, 0.2666, 0.7029], ["O", 0.8095, 0.6456, 0.9653], ["O", 0.0223, 0.4984, 0.6042], ["O", 0.1885, 0.346, 0.6064], ["Nb", 0.8104, 0.8161, 0.7848], ["Nb", 0.7955, 0.4915, 0.879], ["O", 0.3285, 0.2076, 0.8754], ["P", 0.1628, 0.1557, 0.9543], ["O", 0.6742, 0.7676, 0.6599], ["O", 0.1697, 0.296, 0.7111], ["Nb", 0.8318, 0.1581, 0.8871], ["P", 0.5852, 0.3387, 0.6802], ["O", 0.8718, 0.0038, 0.7642], ["O", 0.0001, 0.1783, 0.8695], ["O", 0.6783, 0.3455, 0.9654], ["O", 0.6679, 0.1853, 0.7105], ["O", 0.919, 0.7474, 0.6533], ["O", 0.4739, 0.8483, 0.9198], ["O", 0.8888, 0.152, 0.7049], ["O", 0.7489, 0.1312, 0.6627], ["O", 0.2857, 0.9594, 0.915], ["O", 0.9911, 0.4756, 0.9673], ["O", 0.6673, 0.8543, 0.9655], ["O", 0.5654, 0.2216, 0.6592], ["O", 0.8272, 0.6687, 0.6059], ["O", 0.637, 0.9413, 0.699], ["O", 0.317, 0.6546, 0.6054], ["O", 0.0243, 0.0235, 0.9668], ["O", 0.0197, 0.2779, 0.8119], ["O", 0.2162, 0.9275, 0.8562], ["Nb", 0.1815, 0.5159, 0.6311], ["O", 0.7219, 0.4573, 0.6905], ["O", 0.5194, 0.5075, 0.966], ["P", 0.9625, 0.8427, 0.7224], ["O", 0.827, 0.3408, 0.8735], ["O", 0.8304, 0.1912, 0.606], ["O", 0.1651, 0.2245, 0.7687], ["Nb", 0.6394, 0.9722, 0.9381], ["Nb", 0.8678, 0.3373, 0.9404], ["O", 0.0445, 0.3296, 0.6542], ["O", 0.5388, 0.7235, 0.7387], ["O", 0.3348, 0.1963, 0.6074], ["Nb", 0.3658, 0.3547, 0.6307], ["O", 0.0105, 0.3383, 0.7533], ["O", 0.9324, 0.0127, 0.6564], ["O", 0.1266, 0.6265, 0.6523], ["O", 0.3946, 0.5098, 0.8828], ["O", 0.4523, 0.4558, 0.7401], ["Nb", 0.2768, 0.7833, 0.9371], ["O", 0.041, 0.7814, 0.7087], ["O", 0.7833, 0.926, 0.8128], ["O", 0.0464, 0.0276, 0.831], ["O", 0.6895, 0.831, 0.6064], ["O", 0.484, 0.3427, 0.924], ["O", 0.8224, 0.1658, 0.9661]]}, "definitions": "The barrier for holes is the channel's valence edge less the insulator's, and that for electrons is the insulator's conduction edge less the channel's. By our own rule, the glass's valence edge passes over one filled level for every 20 anions, which in oxides usually puts it 0.2 to 0.7 eV under the highest, and with nitrogen can put it further. Its conduction edge passes over up to as many empty levels that are spread over fewer than ten atoms.", "run_times": ["r²SCAN and HSE06 on the channel's crystal (8 atoms): 8 s on 16 vCPUs (Intel Xeon).", "melt, quench and vibrations of the glass with PET-MAD, 6 runs (105 atoms): 912 to 1,042 s each on 4 vCPUs (Intel Xeon).", "r²SCAN relaxation of the glass in the DFT code, 6 runs (105 atoms): 412 to 742 s each on 16 vCPUs (AMD EPYC, Intel Xeon).", "levels of the glass in the DFT code, once with HSE06 and twice with dielectric-dependent PBE0, 6 runs (105 atoms): 262 to 660 s each on 16 vCPUs (AMD EPYC).", "melt and quench of the insulator on the channel with PET-MAD, 10 runs (271 atoms): 1,289 to 2,453 s each on 16 vCPUs (AMD EPYC).", "r²SCAN relaxation of the stack in the DFT code, 10 runs (367 atoms): 304 to 1,024 s each on 16 vCPUs (AMD EPYC, Intel Xeon)."]}